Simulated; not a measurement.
{"formula": "CaMnGeO4", "space_group": "Pnma", "property": "magnetic ground state among collinear orders", "method": {"name": "r²SCAN+U (U = 1.7 eV on Mn)", "program": "dft", "known_error": "On oxides and halides with a U in our tests, it told rightly whether a magnet has a net moment or is an antiferromagnet in 158 of 184, missed measured ordered moments by 0.3 μB on average, and gave an order to 10 of 11 that really have none. Its competing phases and elements may have used any of our builds. Put on one zero, their energies agreed within 0.13 meV per atom in nine of ten, but about one magnetic run in fifty ended in another state."}, "notes": ["The moments are spins alone, and a site's is that within a sphere whose radius is about 0.4 of its atom's shortest bond.", "In our tests on oxides of divalent Mn or Ni, the gap in r²SCAN with a U was mostly too narrow, by up to 1.8 eV."], "caution": "Some of these results are doubtful; see the notes after them.", "structure": {"cell": {"a": 11.311, "b": 6.534, "c": 5.103}, "sites": [["Ca", "4c", 0.2238, 0.25, 0.4885], ["Mn", "4a", 0, 0, 0], ["Ge", "4c", 0.4131, 0.25, 0.9248], ["O", "4c", 0.053, 0.25, 0.7372], ["O", "4c", 0.4148, 0.25, 0.2662], ["O", "8d", 0.1545, 0.5368, 0.2729]], "relaxed_in": "r²SCAN+U (U = 1.7 eV on Mn)", "starting_structure": "a calculated one from the Materials Project"}, "values": {"magnetic_order": "antiferromagnetic", "kind_of_order_is_decided_in_this_method": true, "net_moment_μB_per_formula_unit": 0.0, "site_moments_μB": {"Mn": [4.28, -4.28]}, "list_of_orders": [{"order": "the ground state's order (spins opposed in all of the Mn–Mn pairs at 3.27 Å, none at 5.10 Å and all at 6.20 Å)", "energy_meV_per_magnetic_atom": -3.6}, {"order": "spins opposed in all of the Mn–Mn pairs at 3.27 Å, none at 5.10 Å and half at 6.20 Å", "energy_meV_per_magnetic_atom": -3.6}, {"order": "spins opposed in all of the Mn–Mn pairs at 3.27 Å, none at 5.10 Å and none at 6.20 Å", "energy_meV_per_magnetic_atom": -3.5}, {"order": "spins opposed in all of the Mn–Mn pairs at 3.27 Å, all at 5.10 Å and half at 6.20 Å", "energy_meV_per_magnetic_atom": -3.2}, {"order": "parallel spins", "energy_meV_per_magnetic_atom": 0}]}, "ground_state": {"method": "r²SCAN+U", "program": "dft", "energy_above_hull_meV_per_atom": 0}, "notes_on_the_results": {"notes": ["By their coarse meshes of k-points, the list's energies can be several meV off.", "Spins are opposed in all of the Mn–Mn pairs at 3.27 Å. The spins form alternating (110) layers, 2.8 Å apart.", "This is the lowest state found from 15 collinear starts. The list's distances and energies, per Mn, are from rougher runs with fewer k-points, on the structure relaxed from parallel spins. With the full k-points, and relaxed only where that promised a gain, this state lies 3.5 meV per Mn below parallel spins. Relaxing this order promised next to no gain, so its structure is the one to which the parallel start relaxed. In rougher runs, whose k-points may differ, another magnetic order lies only 1.8 meV per Mn above the one that is given, and has a gap in r²SCAN+U that is about 0.3 eV narrower. The list leaves out further states, from −2.4 up."]}}